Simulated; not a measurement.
{"formula": "YSc3Cu4", "space_group": "P4/mmm", "property": "optical response and colour of a metal", "method": {"name": "r²SCAN", "program": "our DFT code", "known_error": "In our tests on 21 metals, its reflectance near 633 nm missed the measured one by 4 percentage points in the median, but by 19 to 28 in copper, TiN and AuAl₂, and in an earlier test by 38 in VN."}, "notes": ["The spectrum is that of independent particles, without local fields or spin–orbit coupling. The free electrons' damping isn't calculated, but taken as 0.1 eV. The transitions between bands are smeared by 0.1 eV, and their lifetimes, which would smooth peaks and dips, are left out.", "A reflectance is a flat surface's at normal incidence, and the colour is that of its mirror reflection in daylight. They and ε are means over polarisations. The film is free-standing and has that mean ε, and the sunlight is AM1.5G. The sphere is far smaller than the wavelength, and a value for a range is a mean over photon energy. The dip is the lowest clear local minimum from 390 to 750 nm, and its place is only rough.", "r²SCAN puts the filled d bands of Cu too high, so any transitions from them begin too low, in a true metal by some tenths of an eV.", "The lowest plasmon is taken as the first energy at which ε₁ rises through zero with an ε₂ under 2, or under 5 if that zero is sharp. The strongest peak of energy loss can lie far higher. Over 8 eV ε₁ often grazes zero, so the plasmon can be many eV wide, and another zero could have counted. Its energy hasn't been tested against measurement."], "structure": {"cell": {"a": 4.659, "c": 6.597}, "sites": [["Y", "1a", 0, 0, 0], ["Sc", "1b", 0, 0, 0.5], ["Sc", "1c", 0.5, 0.5, 0], ["Sc", "1d", 0.5, 0.5, 0.5], ["Cu", "4i", 0, 0.5, 0.2701]], "relaxed_in": "r²SCAN", "starting_structure": "a calculated one from the Alexandria database"}, "values": {"unscreened_plasma_energy_of_free_electrons_eV": 4.88, "least_unscreened_plasma_energy_over_polarisations_eV": 4.61, "polarisation_of_plasmon_and_onset": "none, as they are those of the mean ε", "lowest_plasmon_eV": 12.72, "interband_onset_eV": null, "reflectance_percent": {"450 nm": 29, "550 nm": 41, "633 nm": 46, "650 nm": 47}, "permittivity_at_633_nm": {"ε1": -2.4, "ε2": 8.3}, "dip_in_reflectance": {"wavelength_nm": 440, "reflectance_percent": 29}, "interband_ε2": {"0.5 eV": 78, "0.75 eV": 51, "1 eV": 17, "1.25 eV": 8.5, "1.5 eV": 6.6, "2 eV": 8.1, "3 eV": 7.2, "5 eV": 7.6}, "plasmonic_quality_−ε1/ε2_at_633_nm": 0.29, "colour_CIELAB": {"L*": 71, "a*": 0, "b*": 15, "C*": 15}, "sunlight_absorbed_by_an_opaque_piece_percent": 40, "daylight_through_a_10_nm_film_percent": 48, "width_of_hyperbolic_range_eV": 0.0, "absorption_of_a_small_sphere_in_water_um2_per_um3": {"400 to 700 nm": 27, "700 to 1350 nm": 8.6}, "mean_interband_ε2_from_800_to_2500_nm": 29}, "ground_state": {"method": "r²SCAN", "program": "our DFT code", "energy_above_hull_meV_per_atom": 20, "magnetic_order": "none"}, "repeats": [{"of": "a metal's optical spectrum", "report": ["Where the record gives no value, any figure that this repeat has for it isn't a value either.", "Optical spectrum by independent particles, in VASP with r²SCAN, on the structure that r²SCAN relaxed in our DFT code, without local fields or spin–orbit coupling. It takes from our DFT code what the highest bands add to ε₁. The free electrons' damping isn't calculated, but taken as 0.1 eV. VASP smears the transitions by 0.24 eV, against 0.1 in our DFT code, so more of the lowest ones' absorption can show at 0.5 eV.", "The free electrons' plasma energy is 4.75 eV (4.9 across c and 4.4 along c). The mean ε₁ first rises through zero at 2.48 eV, but with an ε₂ of 7.1 that is too damped to count as a plasmon. The lowest zero that is sharp, or has little loss, is the plasmon at 12.72 eV.", "The transitions between bands give a mean ε₂ of 80 at 0.5 eV, 21 at 1 eV, 8.0 at 2 eV, 7.1 at 3 eV and 8.1 at 5 eV. Up to 8 eV, it has a peak of 9.9 at 3.9 eV. It is already over 1 at 0.3 eV, the lowest energy that is looked at, so no onset is given. A clear window, in which it stays under 1 just above the plasmon, is looked for only where the plasmon lies under 5 eV.", "At 633 nm (1.96 eV) the mean ε is −2.8 + 8.3i, so that −ε₁/ε₂ is 0.33, and a flat surface reflects 48%, as a mean over polarisations.", "It reflects 31% at 450 nm, 42% at 550 nm and 49% at 650 nm, with a dip to 30% at 431 nm. In daylight that is a lightness L* of 71, with a* = 2 (red is positive and green negative) and b* = 12 (yellow is positive and blue negative), for a chroma of 13.", "An opaque piece absorbs 40% of sunlight (AM1.5G), and a free film 10 nm thick, with its ε averaged over directions, would pass 48% of daylight.", "A sphere of it in water, far smaller than the wavelength, has a cross-section for absorption, in μm² for each μm³, of 27 from 400 to 700 nm and 8.4 from 700 to 1350 nm, as means over photon energy. Between 0.5 and 5 eV its most prominent peak is at 2.48 eV, where it is 30 and ε is −0.01 + 7.0i. By 5 eV it has risen further, to 53. The sphere's plasmon needs ε₁ near −3.5 and a small ε₂.", "From 800 to 2500 nm the transitions between bands give a mean ε₂ of 29. Within that range their ε₂ is 80 at 0.5 eV, 47 at 0.75 eV, 21 at 1 eV, 9.9 at 1.25 eV and 7.4 at 1.5 eV.", "From 4.43 eV to 4.65 eV, ε₁ is negative for one polarisation and positive for another, and that is the widest of several such stretches. But to count as hyperbolic it has to be larger in size than ε₂ in both, and no such range is 0.05 eV wide. Within that stretch it comes nearest at 4.54 eV, where ε is 0.60 + 8.8i across c and −0.13 + 8.4i along c.", "These values are from the mean of the spectra on several k-meshes, whose plasma energies are 4.7, 4.8 and 4.8 eV."]}], "notes_on_the_results": {"notes": ["The free electrons' plasma energy is 4.88 eV (5.0 across c and 4.6 along c). The mean ε₁ first rises through zero at 2.55 eV, but with an ε₂ of 6.5 that is too damped to count as a plasmon. The lowest zero that is sharp, or has little loss, is the plasmon at 12.72 eV.", "Up to 8 eV, the mean ε₂ of the transitions between bands has local peaks of 8.1 at 2.0 eV, 10 at 3.9 eV and 9.6 at 5.4 eV. It is already over 1 at 0.3 eV, the lowest energy that is looked at, so no onset is given. A clear window, in which it stays under 1 just above the plasmon, is looked for only where the plasmon lies under 5 eV.", "Between 0.5 and 5 eV, a small sphere of it in water absorbs with its most prominent peak at 2.55 eV, where its cross-section for each volume is 33 μm² per μm³ and ε is −0.02 + 6.4i. By 5 eV that cross-section has risen further, to 56. The sphere's plasmon needs ε₁ near −3.5 and a small ε₂.", "From 4.37 eV to 4.60 eV, ε₁ is negative for one polarisation and positive for another, and that is the widest of several such stretches. But to count as hyperbolic it has to be larger in size than ε₂ in both, and no such range is 0.05 eV wide. Within that stretch it comes nearest at 4.52 eV, where ε is 0.99 + 8.4i across c and −0.92 + 8.0i along c."]}, "run_times": {"this_property": ["Our DFT code, r²SCAN single point with independent-particle optics (8 atoms, 400 k-points, 100-point k-mesh for the optics, 124 bands, k·p interpolation between the k-points): 61 s on 4 vCPUs (AMD EPYC)."]}}